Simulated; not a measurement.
{"formula": "Cs3Ca2NpS6", "space_group": "C2/m", "property": "relaxed structure and formation energy", "method": {"name": "r²SCAN+rVV10", "program": "dft", "known_error": "On compounds of Pa to Cm in our tests, with or without rVV10, it missed over 50 measured formation enthalpies by 0.07 to 0.08 eV per atom and 147 volumes by 2.2% on average."}, "notes": ["A learned potential took the relaxation's first steps, and DFT finished it. No distortion of lower symmetry was looked for, except any that an order of spins or orbitals brings, so the crystal may be unstable against one.", "The values with spin–orbit coupling rest on a further run, with no atom moved and the spins started along c. All the others leave it out. With Pa to Cm we haven't tested the coupling's effect on the formation energy against measurement, and it can differ much between functionals and between programs.", "The hull is built from a list of measured and predicted phases of these elements, in the same method. Most of those were relaxed by a learned potential and then loosely by DFT, which in a few left the potential's cell as it was.", "In our tests the cohesive energies of Th to Cm missed by up to 1 eV per atom.", "A label such as Cs1 counts that element's sites, in the structure's order.", "The formation energy is relative to bcc Cs, fcc Ca, α-Np and orthorhombic S₈.", "Our list of phases has no other structure of this formula, so none was compared.", "A partly filled 5f shell has several states in r²SCAN, and a calculation can end in one that is up to 0.1 eV per atom above the lowest, with another gap and another ranking of the magnetic orders.", "The moments on neptunium are the spins alone, without the orbital moment, which opposes the spin and is usually as large or larger. The real moments on neptunium, and their order, may be quite different, or they may vanish.", "Neptunium has no stable isotope, so this crystal is radioactive.", "r²SCAN+rVV10 can choose the wrong magnetic order, or give one to a crystal that really has none."], "caution": "Some of these results are doubtful; see the notes after them.", "values": {"formation_energy_eV_per_atom": -1.865, "energy_above_hull_meV_per_atom": 15, "cohesive_energy_eV_per_atom": 4.38, "band_gap_eV": 0.83, "gap_is_direct": false, "least_direct_gap_eV": 0.92, "density_g_per_cm3": 4.32, "volume_Å3_per_atom": 29.11, "magnetic_order": "ferromagnetic", "kind_of_order_is_decided_in_this_method": false, "net_moment_μB_per_formula_unit": 2.0, "formation_energy_with_spin_orbit_eV_per_atom": -1.872, "band_gap_with_spin_orbit_eV": 0.77, "dimensions_of_bonding": 3, "is_polar": false, "nearest_neighbours_Å": {"Np–S": 2.64, "Ca–S": 2.85, "Cs–S": 3.42}, "neighbours": {"Cs1": "6 S (4 at 3.43 and 2 at 3.56 Å)", "Cs2": "6 S (2 at 3.42, 2 at 3.45 and 2 at 3.53 Å)", "Ca": "6 S (2 at 2.85, 2 at 2.86 and 2 at 2.87 Å) [CaS₆ octahedron, angles 79 to 96°]", "Np": "6 S (4 at 2.64 and 2 at 2.65 Å) [NpS₆ octahedron, angles 87 to 93°]", "S1": "1 Np at 2.65 Å, 2 Ca at 2.87 Å and 3 Cs (2 at 3.45 and 1 at 3.56 Å)", "S2": "1 Np at 2.64 Å, 2 Ca at 2.85 and 2.86 Å and 3 Cs (1 at 3.42, 1 at 3.43 and 1 at 3.53 Å)"}, "lowest_mixture_of_other_formulas": [{"formula": "Cs3CaNp2S6", "space_group": "C2/m", "share_of_atoms": 0.5, "formation_energy_eV_per_atom": -1.936, "structure_is_from": "Alexandria"}, {"formula": "CaS", "space_group": "Fm-3m", "share_of_atoms": 0.25, "formation_energy_eV_per_atom": -2.485, "structure_is_from": "the Materials Project"}, {"formula": "Cs2S2", "space_group": "Pbam", "share_of_atoms": 0.25, "formation_energy_eV_per_atom": -1.16, "structure_is_by_analogy": true}], "energy_above_that_mixture_meV_per_atom": 15}, "structure": {"cell": {"a": 7.109, "b": 12.33, "c": 8.315, "beta": 106.53}, "sites": [["Cs", "2a", 0, 0, 0], ["Cs", "4g", 0, 0.3253, 0], ["Ca", "4h", 0, 0.1658, 0.5], ["Np", "2d", 0, 0.5, 0.5], ["S", "4i", 0.2529, 0, 0.6863], ["S", "8j", 0.2151, 0.3446, 0.6813]], "relaxed_in": "r²SCAN+rVV10", "before_relaxation": {"source": "a calculated one from the Alexandria database", "space_group": "C2/m", "cell": {"a": 7.215, "b": 12.486, "c": 8.359, "beta": 106.6}, "sites": [["Cs", "2a", 0, 0, 0], ["Cs", "4g", 0, 0.3268, 0], ["Ca", "4h", 0, 0.166, 0.5], ["Np", "2d", 0, 0.5, 0.5], ["S", "4i", 0.254, 0, 0.6838], ["S", "8j", 0.2142, 0.346, 0.6803]]}}, "notes_on_the_results": {"notes": ["Through its 6 S, Ca shares edges with 3 Ca and 3 Np. Through its 6 S, Np shares edges with 6 Ca. That count leaves out Cs.", "The Cs₂S₂ in the mixture lies 13 meV per atom below a measured form, which is in space group Immm (COD 1529661).", "The relaxed crystal is itself among the listed phases, one from Alexandria.", "The magnetic order is undecided, since the lowest states are too close to rank with confidence.", "The gap depends on the order: in r²SCAN+rVV10 and on the same k-points, another state, with opposed spins and no net moment, has a gap that is 0.08 eV wider.", "A distortion to a lower symmetry strains the crystal by up to 0.3% and shifts atoms by up to 0.01 Å, which is averaged out in the structure that is given.", "The band gap is indirect, from the zone-boundary point k = (0.5, 0.5, −0.5) to the zone-boundary point k = (0.5, 0.5, 0). Both edges of the gap belong to the majority spin. The least direct gap within one spin lies at a point near k = (0.31, 0.7, −0.26). r²SCAN puts the filled 5f levels of neptunium too high and the empty ones too low, so the real gap may be much wider than r²SCAN's. Here k is in the reciprocal axes of the conventional cell."]}, "run_times": {"relaxation_and_ground_state": ["The learned potential PET-OMat, first guess at the structure, which DFT may not use (12 atoms): 12 s on 4 vCPUs (AMD EPYC).", "r²SCAN+rVV10 single point, 2 runs (12 atoms): 31 s (63 k-points, light settings) and 2.1 min (24 k-points, spin-polarised) on 4 vCPUs (Intel Xeon).", "r²SCAN+rVV10 single point, 13 runs (spin-polarised): from 19 s (24 atoms, 32 k-points, light settings) to 2.8 min (24 atoms, 64 k-points) on 16 vCPUs, summing to 16 min.", "r²SCAN+rVV10 relaxation, 2 runs (spin-polarised, 5 steps): 59 s (12 atoms, 63 k-points) and 7.5 min (24 atoms, 32 k-points) on 16 vCPUs.", "r²SCAN+rVV10 single point with band energies, 4 runs (12 atoms, spin-polarised): from 31 s (48 k-points, bands at 20 k-points) to 96 s (140 k-points, bands at 15 k-points) on 16 vCPUs, summing to 4.2 min.", "r²SCAN+rVV10+SOC single point with band energies (12 atoms, 48 k-points, bands at 20 k-points): 4.5 min on 16 vCPUs (Intel Xeon).", "Together these used 9.0 vCPU-hours."]}}